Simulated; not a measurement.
{"fragment": "Cl", "formula": "Cl", "covered_by": "CH3CH(CH3)O*, 6 in the cell, or 4.4 a nm²", "face": "C54-TiSi₂(111)", "about": "Part of a network of reactions for the thermal atomic layer deposition of TiSi2 on itself. The slab was cut from the crystal at rev-vdW-DF2's lattice (a = 4.805, b = 8.267, c = 8.541 Å), and is 6.9 Å thick, with its lowest 42% of atoms held and Si outermost. In rev-vdW-DF2 it had the lowest surface energy of 26 endings of 9 low-index faces that aren't polar, each in its smallest cell, at chemical potentials midway between those of the film's equilibria with its two neighbouring solids. In rev-vdW-DF2's tests of this slab with Cl, CO and an adatom, a finer k-mesh than the energies' moved an energy of adsorption by up to 0.01 eV (1.1%), a wider cell (where the site was the same) by 0.006 eV (0.5%), and more held layers by 0.04 eV (3.5%), where the percentages are of those energies' mean size. The film is taken to be this form of the crystal, though it may grow in another, or be amorphous.", "method": "Plane-wave PAW DFT in our DFT code. rev-vdW-DF2 made the structures and vibrations, from starts that learned potentials proposed, and r²SCAN+rVV10, optB88-vdW and RPBE are single points on those structures. optB88-vdW is close kin to rev-vdW-DF2, so their agreement shows little. RPBE has no dispersion, so it binds large fragments too weakly, to the slab and to each other. A star marks what is adsorbed. Energies are electronic, with no zero-point energy unless they say so. PET-MAD ran with D3 dispersion. The slab is Ti24Si48, with its lowest 30 atoms held, in a cell of 1.36 nm² by 25 Å, with a dipole correction. Its k-mesh is 2×2 shifted for structures and 3×3 for energies, which are extrapolated from a Gaussian smearing of 0.2 eV. Each energy had a search for lower electronic states. rev-vdW-DF2's also tested for a magnet, and the other methods have spin only where it found one. In a bond or a structure the slab's atoms are marked (s) and the layer's (l), and z is from the slab's highest atom under the layer alone. Atoms count as bonded within 1.22 times the sum of their covalent radii plus 0.1 Å, and hollows of different stacking aren't told apart. Wavenumbers are with the slab held still, so by the reduced mass the stretch of a bond to one of its atoms is too low, by up to about half where that atom is much the lighter. The layer is held still too, so the stretch of a heavy atom's bond to one of its light atoms can be several times too low. The layer's copies are spectators, and whatever the equation names is added to them. Every structure has that same count, which stay whole on the slab but are arranged anew, and its energy is taken against the layer alone, as its own search arranged it, which needn't be the lowest way. What is added can squeeze the spectators into the rest of a small cell, which can cost more than on a wide face at this coverage. Only a metal atom that is added, bare or in a complex, may bond to spectators, and not if one of its ligands is their like. Any other bond to one counts as another species, and so as another step. Whether such a layer would form, or last at a process's temperature, isn't tested here.", "the_layer_alone_in_rev-vdW-DF2": {"copies_by_their_bonds": {"O to 1 Si": 3, "O to 1 Si and 1 Ti": 3}, "it_rebuilds_the_face": "It moves atoms of the slab by up to about 1.1 Å."}, "known_errors": ["Against 9 binding energies of H, O and small molecules on Ru, Rh and Ir, derived from measurements, the mean absolute error was 0.33 eV (29% of the mean size) in rev-vdW-DF2, 0.49 (43%) in r²SCAN+rVV10, 0.33 (29%) in optB88-vdW and 0.29 (25%) in RPBE. In rev-vdW-DF2, all of them were too strong. RPBE's error is mostly that of NH₃ and two alkanes, which it binds too weakly or not at all. In rev-vdW-DF2, 7 differences between them of over 0.2 eV (0.61 on average) were 25% off, and 100% had the right sign. So rev-vdW-DF2 missed our pass mark (0.2 eV and 25%, with differences under 50% off and 85% right in sign). Trends between faces are barely tested. No measured case had a halogen, a precursor or a large ligand, or was on Mo or a compound.", "That check is of clean faces. Among spectators only two values were checked, water's binding among O on Ru and CO's barrier to burning among O on Rh (with 0.44 of a layer, against the measured 0.5), and the mean absolute error was 0.18 eV (20% of the mean size) in rev-vdW-DF2, 0.33 (37%) in r²SCAN+rVV10, 0.18 (21%) in optB88-vdW and 0.27 (30%) in RPBE. These are too few for a pass.", "A lower arrangement may exist. A fragment that is no step's reactant has seldom had such a start.", "Of 161 random states and tops on covered faces, a search twice as long from another seed found one lower by over 0.1 eV for 29 (18%), by 1.12 eV at most, and only a higher one for 25. It found one for 1 of the 2 that had none.", "In 14 random cases with no spin in the narrower cells, VASP's r²SCAN+rVV10 gave the saddles' heights over their two ends within 0.008 eV of this program's on average (1.0% of their mean size), and 0.04 eV at worst."], "search": "The learned potential PET-MAD relaxed 68 starts, and then 48 changes to the lowest. Some were set aside, as one of the slab's atoms left its site (2 starts). Another learned potential relaxed the lowest again. DFT relaxed 6 of the proposed structures.", "reaction": "Cl(g) → Cl*", "its_energy_eV": {"covered": {"rev-vdW-DF2": -3.22, "r²SCAN+rVV10": -3.28, "optB88-vdW": -3.27, "RPBE": -2.55, "range": "0.73 eV, 24% of their mean size (0.06 eV without RPBE)", "signs": "agree"}, "clean": {"rev-vdW-DF2": -3.3, "r²SCAN+rVV10": -3.32, "optB88-vdW": -3.25, "RPBE": -2.87}}, "rise_from_the_clean_face_eV": {"rev-vdW-DF2": 0.08, "r²SCAN+rVV10": 0.04, "optB88-vdW": -0.02, "RPBE": 0.32, "range": "0.34 eV, 296% of their mean size (0.10 eV without RPBE)", "signs": "too near zero to tell"}, "in_rev-vdW-DF2": {"bonded": "Cl to 1 Si", "bonded_on_the_clean_face": "Cl to 1 Si and 1 Ti", "bonds_to_the_slab_Å": {"Cl1–Si(s)": [2.21]}, "bader_charge_e": -0.74, "work_function_eV": {"the_layer_alone": 3.34, "with_it": 3.59}, "to_the_nearest_spectators_Å": ["Cl1–H(l) 2.64", "Cl1–H(l) 2.73", "Cl1–H(l) 2.75"], "structure_Å": "Cl1 0.00 0.00 1.56; Si(s) -0.05 0.81 -0.50; H(l) -2.45 -0.98 1.52; H(l) -1.72 1.48 3.08; H(l) 2.67 -0.49 1.08"}, "notes_on_the_results": {"doubts": ["Cl*, with the layer, moves an atom of the slab by about 1.21 Å, so it doesn't simply lie on the face as that was cut."]}, "run_times": ["a search for a fragment's layers with the learned potential PET-MAD (204 atoms): 7,792 s on 16 vCPUs (AMD EPYC).", "anneals by molecular dynamics, and relaxations with a learned potential, and not DFT (138 atoms): 134 s on one shared H100.", "relaxations with a learned potential, and not DFT, 2 runs (138 to 139 atoms): 2 to 3 s each on one shared H100.", "rev-vdW-DF2 relaxation of a slab in our DFT code, 11 runs (138 to 139 atoms): 164 to 401 s each on 16 vCPUs (AMD EPYC, Intel Xeon).", "rev-vdW-DF2 single point on a slab in our DFT code, with a search for lower electronic states, 3 runs (138 to 139 atoms): 53 to 401 s each on 16 vCPUs (AMD EPYC).", "a search for a fragment's poses with the learned potential PET-MAD (73 atoms): 40 s on 16 vCPUs (AMD EPYC).", "a search for a fragment's poses among spectators with the learned potential PET-MAD (139 atoms): 796 s on 16 vCPUs (Intel Xeon).", "r²SCAN+rVV10 single point on a slab in our DFT code, with a search for lower electronic states, 2 runs (138 to 139 atoms): 217 to 229 s each on 16 vCPUs (AMD EPYC, Intel Xeon).", "optB88-vdW single point on a slab in our DFT code, with a search for lower electronic states, 2 runs (138 to 139 atoms): 67 to 77 s each on 16 vCPUs (AMD EPYC).", "RPBE single point on a slab in our DFT code, with a search for lower electronic states, 2 runs (138 to 139 atoms): 62 to 76 s each on 16 vCPUs (AMD EPYC, Intel Xeon).", "rev-vdW-DF2 force constants of an adsorbate by finite differences in our DFT code (139 atoms): 81 s on 16 vCPUs (Intel Xeon)."]}